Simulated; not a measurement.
{"formula": "Rb2CuICl3", "space_group": "Aea2", "property": "magnetic ground state among collinear orders", "method": {"name": "r²SCAN+U+rVV10 (U = 3 eV on Cu)", "program": "dft", "known_error": "It can choose the wrong order, or give one to a crystal that really has none, and on three antiferromagnets of divalent Cu in our tests, r²SCAN with a U made the strongest coupling 1.3 to 1.9 times the measured one. Its competing phases and elements may have used any of our builds. Put on one zero, their energies agreed within 0.13 meV per atom in nine of ten, but about one magnetic run in fifty ended in another state."}, "notes": ["The moments are spins alone, and a site's is that within a sphere whose radius is about 0.4 of its atom's shortest bond.", "A label such as Cl1 counts that element's sites, in the structure's order.", "The values with spin–orbit coupling rest on a further run, with no atom moved and the spins started along c. All the others leave it out.", "In our tests on five chlorides and bromides, the gap in r²SCAN with a U was up to 1.5 eV too narrow."], "caution": "Some of these results are doubtful; see the notes after them.", "values": {"magnetic_order": "antiferromagnetic", "kind_of_order_is_decided_in_this_method": true, "net_moment_μB_per_formula_unit": 0.0, "site_moments_μB": {"Cu": [0.53, -0.53], "I": [0.11, -0.11], "Cl1": [0.08, -0.08], "Cl2": [0.07, -0.07]}, "with_spin_orbit": {"sizes_of_spin_moments_μB": {"Cu": 0.52}}, "without_it_on_the_same_k_points": {"sizes_of_spin_moments_μB": {"Cu": 0.53}}, "list_of_orders": [{"order": "the ground state's order (spins opposed in none of the Cu–Cu pairs at 5.11 Å and all at 8.98 Å)", "energy_meV_per_magnetic_atom": -0.5}, {"order": "parallel spins", "energy_meV_per_magnetic_atom": 0}, {"order": "spins opposed in 1/4 of the Cu–Cu pairs at 5.11 Å and 3/4 at 8.98 Å", "energy_meV_per_magnetic_atom": 2.0}, {"order": "spins opposed in half of the Cu–Cu pairs at 5.11 Å and all at 8.98 Å", "energy_meV_per_magnetic_atom": 4.3}, {"order": "spins opposed in all of the Cu–Cu pairs at 5.11 Å and all at 8.98 Å", "energy_meV_per_magnetic_atom": 11.2}]}, "structure": {"cell": {"a": 7.225, "b": 7.225, "c": 16.438}, "sites": [["Rb", "4a", 0, 0, 0], ["Rb", "4a", 0, 0, 0.2617], ["Cu", "4a", 0, 0, 0.6195], ["I", "4a", 0, 0, 0.7869], ["Cl", "4a", 0, 0, 0.477], ["Cl", "8b", 0.2213, 0.2213, 0.6249]], "relaxed_in": "r²SCAN+U+rVV10 (U = 3 eV on Cu)", "starting_structure": "a calculated one, made by putting other elements into a structure from the Materials Project or the Crystallography Open Database and relaxing it with the learned potential PET-OMat"}, "ground_state": {"method": "r²SCAN+U+rVV10", "program": "dft", "energy_above_hull_meV_per_atom": 24}, "notes_on_the_results": {"notes": ["By their coarse meshes of k-points, the list's energies can be several meV off.", "Spins are parallel out to 7.23 Å, and opposed in all of the Cu–Cu pairs at 8.98 Å and in none at 10.22 Å. The spins form alternating (001) layers, 8.2 Å apart. The pairs that Cl bridges at over 140° are Cu–Cl–Cu at 5.11 Å (176°), all parallel.", "This is the lowest state found from ten collinear starts. The list's distances and energies, per Cu, are from rougher runs with fewer k-points, on the structure relaxed from parallel spins. With the full k-points, and relaxed only where that promised a gain, this state lies 0.5 meV per Cu below parallel spins. Relaxing this order promised next to no gain, so its structure is the one to which the parallel start relaxed. The list leaves out further states, from +4.4 up.", "The electrons with a U may settle in several states, and this is the lowest that a search found in this cell."]}}